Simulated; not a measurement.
{"formula": "KTlAgBr6", "space_group": "C2", "property": "refractive index and optical absorption", "method": {"name": "r²SCAN+rVV10 by independent particles, moved to HSE06's gap, without excitons, local fields, phonons or spin–orbit coupling", "program": "dft", "known_error": "We have no test on magnets, and in our tests on 54 other crystals with direct gaps over 1.2 eV, it missed the refractive index measured below the gap by 3% on average."}, "notes": ["The onsets share the error of HSE06's gap. We have no test on such magnets, and in our tests on 44 magnetic insulators of 3d metals HSE06 missed the measured gap by 0.7 eV on average.", "The remaining notes are on the crystal's structure and ground state.", "Without a U, the gap in r²SCAN+rVV10 of a compound with moments on an open d shell can be several times too narrow.", "r²SCAN+rVV10 can choose the wrong magnetic order, or give one to a crystal that really has none."], "caution": "Some of these results are doubtful; see the notes after them.", "structure": {"cell": {"a": 7.529, "b": 11.587, "c": 6.908, "beta": 96.37}, "sites": [["K", "2a", 0, 0, 0], ["Tl", "2b", 0, 0.6653, 0.5], ["Ag", "2b", 0, 0.3158, 0.5], ["Br", "4c", 0.12, 0.4788, 0.7394], ["Br", "4c", 0.1861, 0.8022, 0.7555], ["Br", "4c", 0.1914, 0.1621, 0.7053]], "relaxed_in": "r²SCAN+rVV10", "starting_structure": "a calculated one from the Alexandria database"}, "values": {"refractive_index_at_long_wavelengths": 2.17, "electronic_permittivity": 4.69, "refractive_index_at_589_nm": 2.35, "refractive_index_at_589_nm_by_polarisation": {"at 34° from a": 1.94, "along b": 2.41, "at 40° from c": 2.68}, "birefringence_at_long_wavelengths": 0.38, "birefringence_at_589_nm": 0.742, "abbe_number": null, "onset_of_direct_absorption_at_1_per_μm_eV": 1.3, "onset_above_band_gap_eV": 0.15, "onset_of_direct_absorption_at_10_per_μm_eV": 1.31, "direct_absorption_at_589_nm_per_μm": 12, "efficiency_of_an_ideal_solar_cell_0.5_μm_thick_by_direct_absorption_percent": 22.7}, "ground_state": {"method": "r²SCAN+rVV10", "program": "dft", "energy_above_hull_meV_per_atom": 45, "magnetic_order": "antiferromagnetic"}, "notes_on_the_results": {"notes": ["Every transition is moved up by 0.75 eV, which makes the least direct gap 1.30 eV, as in HSE06. The band gap in HSE06 is 1.15 eV, and without phonons nothing is absorbed between the two.", "The transition across r²SCAN+rVV10's least direct gap is weak: its Kane energy 2|p|²/m is 0.03 eV, as a mean over polarisations. No transition at that point up to 3.0 eV higher has a mean Kane energy of 1 eV. But absorption is strong just above that gap, so the transition across the least direct gap doesn't describe the edge.", "Up to 8 eV, the mean ε₂, smoothed by 0.1 eV, has peaks of 2.3 at 2.4 eV, 3.2 at 3.3 eV and 3.0 at 4.9 eV.", "Light of 589 nm lies above the direct gap, so the index there is the real part of a complex one, which we haven't tested and which can change fast with the wavelength. The mean index doesn't rise from 656 nm to 486, where it is 2.43 and 2.10, so it has no Abbe number.", "Sunlight (AM1.5G) offers 42.2 mA/cm² above the band gap of 1.15 eV, of which a film 500 nm thick on a mirror, with no reflection at its front, absorbs 28.9 by direct transitions. With only the radiative loss of a perfect absorber with that gap, a film's efficiency would be 22.7%. That is as uncertain as the absorption near the edge.", "The shift exceeds the gap that it corrects, so the strength of the absorption near the edge is uncertain. Where that absorption is strong, the index is uncertain too, even at long wavelengths. In a magnet one shift for all transitions is crude, and those within an ion's own shell, which colour many such crystals, are missing. If p, d or f levels of Tl form a band edge, spin–orbit coupling mixes them, which can brighten a weak or forbidden transition, though not one that parity forbids."]}, "run_times": {"this_property": ["HSE06 single point with band energies (18 atoms, 12 k-points, bands at 10 k-points, spin-polarised): 79 s on 32 vCPUs (Intel Xeon).", "r²SCAN+rVV10 single point with independent-particle optics (18 atoms, 64 k-points, 186 bands, k·p interpolation between the k-points, spin-polarised): 4.8 min on 16 vCPUs (Intel Xeon).", "r²SCAN+rVV10 single point with independent-particle optics (18 atoms, 64 k-points, 1 k-point for the optics, 30 empty bands, spin-polarised): 2.6 min on 16 vCPUs (Intel Xeon).", "Together these used 2.7 vCPU-hours."]}}